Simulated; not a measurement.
{"title": "Cl(g) + H* → HCl(g), at a surface Si atom at a step's edge on H-covered 4H-SiC(000-1) with bilayer steps", "sort": "abstraction by a radical", "process": "epitaxy on 4H-SiC from the vapour, or its doping, pretreatment or contamination", "equation": "Cl(g) + H* → HCl(g)", "surface": "H-covered 4H-SiC(000-1) with bilayer steps: the face that ends in C, with a strip of the top bilayer, four zigzag chains wide, that runs along ⟨11-20⟩ and repeats every eight. The slab is two atomic layers thinner between the strips. The site is at the edge that ends in atoms with one dangling bond each. At the other edge, a top atom of Si is bonded to the lower terrace, and one of C bears two H. The terraces are far narrower than an off-axis wafer's, and only one of the polytype's two sorts of bilayer is on top. Each dangling bond bears H. The site is a surface Si atom at a step's edge. In the equation, * marks a group on the surface.", "molecules": ["atomic chlorine"], "series": [{"series": "abstraction by a radical, as the face changes (reaction: Cl(g) + H* → HCl(g); crystal: 4H-SiC; cover of the other sites: H)", "what_changes": "the face", "here": "(000-1) with bilayer steps, at a surface Si atom at a step's edge"}, {"series": "abstraction by a radical, as the reaction changes (crystal: 4H-SiC; face: (000-1) with bilayer steps; cover of the other sites: H; at a surface Si atom at a step's edge)", "what_changes": "the reaction", "here": "Cl(g) + H* → HCl(g)"}], "method": {"slab": "The slab has 6 atomic layers, and was built at the bulk's r²SCAN+rVV10 lattice constants. Its lowest two layers are held, as is the underside's ending of H. The top's reconstruction and cover were chosen, and weren't tested against others. For this record DFT relaxed all but the 96 held atoms of the slab's 232 (Si₈₀C₈₀H₇₂), in a periodic cell of 12.30 by 21.30 Å at 90° (2.62 nm²) that is 22.5 Å high.", "dft": "Plane-wave PAW DFT in our DFT code, with a cutoff of 510 eV (around which the plane waves fade out), the single k-point (0.25, 0.25), Gaussian smearing of 0.02 eV and a dipole correction. Each gas is one molecule in a box, at the same cutoff. Structures were converged on r²SCAN+rVV10's own forces, to 0.03 eV/Å unless a doubt says otherwise, by our optimiser, in which a learned potential only chooses the next point. Each energy is then a single point with a search for lower electronic states, magnetic ones included. The values in HSE06-D3(BJ), rev-vdW-DF2, RPBE and ωB97M-V are such single points on r²SCAN+rVV10's structures, and not those methods' own minima or saddles. RPBE has no dispersion term, so can put a state that dispersion binds, as it does a large adsorbed molecule, far too high.", "search": "Paths were searched with the potential PET-MAD (PET-MAD-S 1.6, learned from r²SCAN without spin), with D3(BJ) added. From 1 choice of reacting atoms it relaxed 95 poses with the bonds half made, tried to climb from 1 of them to saddles, and drove the bonds from 10 other starts, and found 4 paths, repeats included. 2 of the lowest paths were then tried in DFT. The record gives one that runs downhill from the gas if there is one, and otherwise the lowest, preferring those without side reactions. A lower path, or another reaction altogether, may exist. Any barrier between the gas and the path's start wasn't searched for in DFT.", "clusters": "A value “on a cluster” is the slab's in ωB97M-V, plus the named method's less ωB97M-V's on C3H10ClSi, which is cut from each structure around the reacting atoms, with H on its 7 cut bonds. A gas is its own cluster. Those runs are our DFT code's, all-electron and scalar-relativistic, with the functionals in x2c-TZVPPall with added diffuse functions, and with no counterpoise correction. CCSD(T) is on restricted Hartree–Fock orbitals, with a frozen core and frozen natural orbitals, in x2c-TZVPPall, and MP2 adds the step to x2c-QZVPPall with diffuse functions, without extrapolating. Whatever the cluster leaves out, such as most of a molecule's binding by dispersion, stays the hybrid's. As a test of the cut, the change from r²SCAN+rVV10 to ωB97M-V in the reaction energy differs by 0.03 eV between cluster and slab, or 5% of that value.", "zero_point_terms": "They are harmonic, from the vibrations of 8 atoms at and around the reacting bonds, with all the others held. Each is for r²SCAN+rVV10's own states, and needn't suit a method whose value is between others.", "warnings": "The optimiser's points go through the program's interface for dynamics, which can warn of a trajectory's energy whenever the search jumps to an unrelated structure. A real change of electronic state at a given structure shows against its single point, and is then listed as a doubt."}, "known_errors": ["This sort of step missed our check against measurements. Against 3 measured activation energies for an H atom to take hydrogen from silicon or diamond, with zero-point terms added and the lowest of our mechanisms for each, r²SCAN+rVV10 was off by 0.15 eV on average (131% of their mean size), and too low in each. Most of that error is diamond's, as silicon has almost no barrier.", "In 94 random steps of this kind, a second search with two to four times the tries found a path more than 0.1 eV lower, or one with no barrier, in 6, where barriers averaged 1.0 eV. Six slower ones hadn't ended, and neither search can find a mechanism that wasn't among its routes.", "On our structures, mostly of non-metals, VASP's single points repeated 133 of r²SCAN+rVV10's barriers to 0.008 eV on average (1% of their mean size), and 159 reaction energies to 0.012 eV (1%). A finer k-mesh moved such values by under 0.01 eV on average (under 1%), and by 0.17 eV at most.", "Energies are electronic ones, extrapolated to no smearing, with no zero-point, thermal or entropy terms and no spin–orbit coupling. They hold for this slab and coverage, and the slab's size wasn't varied for this case."], "doubts": ["Some of these results are doubtful; see the notes after them."], "reacting_bonds": {"site_and_mechanism": "the radical bonds to the H atom", "bonds_to_form": ["Cl233–H231"], "bonds_to_break": ["Si19–H231"]}, "outcome": "No saddle was found. The atoms were dragged into the product's bonding, and fell out of it when they were let go. So as far as it was followed, the step needs only the rise to the products apart. The rest of the way to the gas wasn't calculated.", "values": [{"quantity": "rise with no saddle", "definition": "The energy of the products apart less that of the path's start. r²SCAN+rVV10 found no saddle on the way. The other methods didn't test for one.", "eV": {"r²SCAN+rVV10": 0.53, "CCSD(T) on a cluster": 0.32, "HSE06-D3(BJ)": 0.56, "rev-vdW-DF2": 0.55, "RPBE": 0.19, "ωB97M-V": 0.39}, "agreement": "The slab's 4 methods with dispersion span 0.17 eV, or 32% of r²SCAN+rVV10's value.", "zero_point_term_to_add_eV": {"r²SCAN+rVV10": 0.02}}, {"quantity": "adsorption energy, with the surface already a radical", "definition": "The energy of the path's start less that of the reactants apart. In that state the surface already has unpaired spins, so the gas isn't merely adsorbed. Only places near the reacting sites were searched.", "eV": {"r²SCAN+rVV10": -1.24, "CCSD(T) on a cluster": -0.79, "HSE06-D3(BJ)": -1.19, "rev-vdW-DF2": -1.29, "RPBE": -1.0, "ωB97M-V": -0.86}, "agreement": "The slab's 4 methods with dispersion agree on the sign, and span 0.43 eV, or 35% of r²SCAN+rVV10's value. RPBE, without dispersion, has the same sign as r²SCAN+rVV10.", "zero_point_term_to_add_eV": {"r²SCAN+rVV10": -0.08}}, {"quantity": "reaction energy", "definition": "The energy of the products apart less that of the reactants apart. It's negative where the step releases energy. The surface after was relaxed from this path's end, and may not be in its lowest form.", "eV": {"r²SCAN+rVV10": -0.71, "CCSD(T) on a cluster": -0.47, "HSE06-D3(BJ)": -0.63, "rev-vdW-DF2": -0.74, "RPBE": -0.81, "ωB97M-V": -0.47}, "agreement": "The slab's 4 methods with dispersion agree on the sign, and span 0.27 eV, or 38% of r²SCAN+rVV10's value. RPBE, without dispersion, has the same sign as r²SCAN+rVV10.", "zero_point_term_to_add_eV": {"r²SCAN+rVV10": -0.06}}], "states": {"about": "All of these are r²SCAN+rVV10's, unless a key names another method. An atom's number is its place in the cell, and a bonded neighbour is any atom within about 1.3 times the sum of the covalent radii, which at a saddle can be a mere contact. Energies count from the surface before the step, with any arriving gas far away. Stiff vibrations are the harmonic ones above 1300 cm⁻¹, of the atoms around the reacting bonds alone. Atoms' moments are Hirshfeld's. A slab's gap and edges are those of the whole thin slab at its k-points, surface states and underside included, so they aren't the material's own. Those points omit Γ, so they can overstate even the slab's gap, and serve only to compare states. Where a molecule has no bound empty level, its LUMO is a state of its box. The dipole is the whole cell's, and is positive where its positive end is on top.", "in_order": [{"state": "the surface before the step", "is": "a minimum", "lengths_Å": {"Si19–H231": 1.5}, "stiff_vibrations_per_cm": [2134, 3007, 3008], "bonded_neighbours_Å": {"Si19": "H231 1.50, C3 1.87, C2 1.87, C47 1.88", "H231": "Si19 1.50"}, "bader_charges_e": {"Si19": 2.88, "H231": -0.71}, "gap_eV": {"r²SCAN+rVV10": 3.29, "HSE06-D3(BJ)": 3.9}, "band_edges_from_the_vacuum_eV": {"r²SCAN+rVV10": {"highest_filled": -4.54, "lowest_empty": -1.25}, "HSE06-D3(BJ)": {"highest_filled": -4.94, "lowest_empty": -1.04}}, "dipole_e_Å": 2.49}, {"state": "the arriving gas", "is": "an atom of Cl", "bonded_neighbours_Å": {"Cl233": "none"}, "bader_charges_e": {"Cl233": 0.0}, "moments_muB": {"molecule": 1.0, "Cl233": 1.0}}, {"state": "the path's start", "is": "a minimum", "energy_eV": -1.24, "lengths_Å": {"Cl233–H231": 1.48, "Si19–H231": 1.85}, "stiff_vibrations_per_cm": [3021, 3021], "bonded_neighbours_Å": {"Si19": "H231 1.85, C2 1.85, C3 1.86, C47 1.86", "H231": "Cl233 1.48, Si19 1.85", "Cl233": "H231 1.48"}, "bader_charges_e": {"Si19": 2.42, "H231": 0.05, "Cl233": -0.44}, "moments_muB": {"cell": 1.0, "Si19": 0.3, "Cl233": 0.29, "H231": 0.12}, "gap_eV": {"r²SCAN+rVV10": 1.3, "HSE06-D3(BJ)": 1.88}, "dipole_e_Å": 2.17}, {"state": "the path's end", "is": "no minimum, but the point to which the atoms were dragged", "energy_eV": -0.9, "lengths_Å": {"Cl233–H231": 1.29, "Si19–H231": 3.19}}, {"state": "the surface after the step", "is": "a minimum", "stiff_vibrations_per_cm": [3015, 3016], "bonded_neighbours_Å": {"Si19": "C3 1.87, C2 1.87, C47 1.88"}, "bader_charges_e": {"Si19": 2.14}, "moments_muB": {"cell": 1.0, "Si19": 0.58}, "gap_eV": {"r²SCAN+rVV10": 1.86, "HSE06-D3(BJ)": 2.3}, "band_edges_from_the_vacuum_eV": {"r²SCAN+rVV10": {"highest_filled": -3.76, "lowest_empty": -1.9}, "HSE06-D3(BJ)": {"highest_filled": -4.05, "lowest_empty": -1.76}}, "dipole_e_Å": 2.48}, {"state": "the leaving gas", "is": "a molecule of HCl", "lengths_Å": {"Cl233–H231": 1.28}, "stiff_vibrations_per_cm": [2972], "bonded_neighbours_Å": {"H231": "Cl233 1.28", "Cl233": "H231 1.28"}, "bader_charges_e": {"H231": 0.29, "Cl233": -0.29}, "homo_lumo_gap_eV": {"r²SCAN+rVV10": 7.77, "HSE06-D3(BJ)": 8.29}}]}, "structures": {"about": "Positions in Å of the reacting groups and the atoms that hold them, with the vacuum along +z. The slab is periodic in its plane, so two bonded atoms may be printed a cell apart. The minima and saddles are r²SCAN+rVV10's.", "the path's start": "C2 4.61 9.73 13.13; C3 7.69 9.73 13.13; Si19 6.15 8.93 12.48; C47 6.15 8.88 10.62; H231 6.15 7.25 13.27; Cl233 6.15 6.01 14.08", "the surface after the step": "C2 4.61 9.73 13.13; C3 7.69 9.73 13.13; Si19 6.15 8.87 12.50; C47 6.15 8.88 10.62"}, "notes_on_the_results": {"doubts": ["In at least one state a carrier lies partly on the slab's held underside, so the energies may differ from a thick crystal's.", "In the path's start the surface's own atoms have moments of 0.7 μB in all, where they had almost none. So an electron has already passed, or a bond has opened, and any value that counts from that state isn't from the unreacted gas.", "One of the potential's lowest adsorbed complexes reacted as DFT relaxed it, by this step or another, so there may be a way with no barrier, or a deeper well before the saddle."]}, "run_times": ["relaxations with the learned potential PET-MAD and D3(BJ) (232 atoms): 38 s on 8 vCPUs (Intel Xeon).", "search for the step's paths with the learned potential PET-MAD and D3(BJ) (233 atoms): 3,671 s on 16 vCPUs (Intel Xeon).", "r²SCAN+rVV10 relaxation in our DFT code, with the learned potential PET-MAD choosing the steps, 4 runs (231 to 233 atoms): 75 to 889 s each on 16 vCPUs (AMD EPYC, Intel Xeon).", "r²SCAN+rVV10 single point in our DFT code, with a search for lower electronic states, 6 runs (231 to 233 atoms): 144 to 643 s each on 16 vCPUs (AMD EPYC, Intel Xeon).", "r²SCAN+rVV10 relaxation of a molecule in our DFT code, with the learned potential PET-MAD choosing the steps, 2 runs (1 to 2 atoms): 18 to 79 s each on 8 vCPUs (AMD EPYC).", "r²SCAN+rVV10 single point of a molecule in our DFT code, with a search for lower electronic states, 2 runs (1 to 2 atoms): 18 to 112 s each on 8 vCPUs (AMD EPYC).", "r²SCAN+rVV10 search for saddles and their ends in our DFT code, with the learned potential PET-MAD choosing the steps (233 atoms): 10,315 s on 16 vCPUs (Intel Xeon).", "rev-vdW-DF2 single point of a molecule in our DFT code, with a search for lower electronic states, 2 runs (1 to 2 atoms): 18 to 89 s each on 8 vCPUs (AMD EPYC).", "RPBE single point of a molecule in our DFT code, with a search for lower electronic states, 2 runs (1 to 2 atoms): 9 to 29 s each on 8 vCPUs (AMD EPYC).", "HSE06-D3(BJ) single point of a molecule in our DFT code, with a search for lower electronic states, 2 runs (1 to 2 atoms): 16 to 28 s each on 8 vCPUs (AMD EPYC).", "ωB97M-V single point of a molecule in our DFT code, with a search for lower electronic states, 2 runs (1 to 2 atoms): 49 to 81 s each on 8 vCPUs (AMD EPYC).", "rev-vdW-DF2 single point in our DFT code, with a search for lower electronic states (232 atoms): 79 s on 16 vCPUs (AMD EPYC).", "RPBE single point in our DFT code, with a search for lower electronic states (232 atoms): 70 s on 16 vCPUs (AMD EPYC).", "HSE06-D3(BJ) single point in our DFT code, with a search for lower electronic states (232 atoms): 25 s on one H200.", "ωB97M-V single point in our DFT code, with a search for lower electronic states (232 atoms): 76 s on one H200.", "rev-vdW-DF2 single points on 2 structures in our DFT code, with a search for lower electronic states (233 atoms): 614 s on 16 vCPUs (Intel Xeon).", "RPBE single points on 2 structures in our DFT code, with a search for lower electronic states (233 atoms): 422 s on 16 vCPUs (AMD EPYC).", "HSE06-D3(BJ) single points on 2 structures in our DFT code, with a search for lower electronic states (233 atoms): 44 s on one H200.", "ωB97M-V single points on 2 structures in our DFT code, with a search for lower electronic states (233 atoms): 173 s on one H200.", "r²SCAN+rVV10 force constants by finite differences in our DFT code, 3 runs (231 to 233 atoms): 612 to 2,308 s each on 16 vCPUs (AMD EPYC).", "r²SCAN+rVV10 force constants by finite differences in our DFT code, 2 runs (1 to 2 atoms): 40 to 75 s each on 8 vCPUs (AMD EPYC).", "single points of a molecule or a capped cluster in HSE06-D3(BJ), ωB97M-V, r²SCAN+rVV10, in a triple-zeta basis, in our DFT code, 5 runs (1 to 15 atoms): 5 to 11 s each on 8 vCPUs (AMD EPYC, Intel Xeon).", "CCSD(T) of a molecule or a capped cluster in a triple-zeta basis, with MP2 in a quadruple-zeta one, in our DFT code, 5 runs (1 to 15 atoms): 5 to 310 s each on 8 vCPUs (AMD EPYC, Intel Xeon)."]}